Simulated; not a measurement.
{"material": "amorphous Ti₀.₇Ca₀.₃O₁.₇ on Si₃Ge", "family": "amorphous insulators on silicon, germanium and other cubic channels", "design": {"channel": "Si3Ge", "host": "Ti", "guest": "Ca", "share": 0.3, "nitrogen": 0}, "what": "one cell of amorphous Ti₀.₇Ca₀.₃O₁.₇", "formula": "Ca12Ti28O68", "method": "Quenched from the melt with the learned potential PET-MAD, which also gave the vibrations, and relaxed with its cell in r²SCAN (our DFT code). The gap with vibrations is from one snapshot, so its difference from the gap at rest is noisy. A gap is at Γ. It passes over one filled level for every 20 anions, and up to as many empty ones that are spread over fewer than ten atoms. The number of empty levels that are passed over is 0 in r²SCAN, 0 in HSE06, and in dielectric-dependent PBE0 0 at rest and 1 in the snapshot. So those four gaps may not all end on the same level. With no empty level passed over in each, and the same filled ones, the gaps would be 3.27, 4.47, 5.04 and 4.35 eV. Our DFT code is version 0.2.0, and VASP is version 6.6.1, in our patched build r10. PET-MAD gives forces in two ways, as the gradient of its energy and by a quicker direct prediction, which needn't agree with it. This cell was quenched with the gradient, and the glasses in the method's own check against measurements with the direct forces. The optical permittivity is from r²SCAN in VASP.", "check_against_measurements": {"summary": "This method failed its check, against internal photoemission from one group on 12 channels and photoemission from seven groups on silicon. Between channels, a change in the insulator's conduction edge over the channel's valence edge was 0.68 eV off (root mean square), where 0.5 was allowed and predicting no change gives 0.70. A change of insulator was 0.69 eV off for electrons, against 0.64, and 0.87 for holes, against 0.92. Without silica, both were about twice as far off as predicting no change. Against internal photoemission, the conduction edges of insulators other than silica lay 0.5 eV too low on silicon, on average, and 0.5 eV too high on germanium. Barriers for holes were 0.7 eV too high on average, and Al₂O₃'s and HfO₂'s on silicon 0.9 to 2.3 eV too high. Nine of the alloy channels weren't compared, SiGe among them. The channel's gap, which the barrier for electrons subtracts, is unchecked, as are the density, the permittivity and the bonds.", "properties": {}}, "caveats": ["By our own rule, a cell is partly crystallised if its cations' strongest Bragg peak is over half a perfect crystal's. Glassy ones have 0.15 to 0.4 of it, and some lie between.", "The hybrid's gaps of these glasses can miss those of real films by about 2 eV either way. Silica's is 9.9 eV against a measured 8.9 (Afanas'ev and Stesmans, 2000)."], "quench_ps": 14.1, "partly_crystallised": false, "density_g_cm3": 3.354, "optical_permittivity_zz": 4.347, "gap_ev": {"r2scan": 3.269, "hse06": 4.468, "dielectric_dependent_pbe0": 5.045, "dielectric_dependent_pbe0_with_vibrations": 4.577}, "cations": {"Ca": {"anions_around": 6.0, "median_bond_angstrom": 2.373}, "Ti": {"anions_around": 5.393, "median_bond_angstrom": 1.931}}, "largest_force_left_ev_angstrom": 0.209, "structure_from_learned_potential": {"lattice_angstrom": [[11.294, 0.0, 0.0], [0.0, 11.294, 0.0], [0.0, 0.0, 11.294]], "sites_fractional": [["Ca", 0.6466, 0.1843, 0.7855], ["O", 0.7991, 0.5815, 0.363], ["O", 0.7015, 0.4224, 0.2129], ["Ca", 0.011, 0.0366, 0.2839], ["Ti", 0.2584, 0.4617, 0.3989], ["O", 0.4286, 0.1001, 0.4913], ["O", 0.0541, 0.2979, 0.8423], ["Ti", 0.3491, 0.6521, 0.9525], ["O", 0.9952, 0.0718, 0.4902], ["O", 0.041, 0.7922, 0.8868], ["O", 0.0066, 0.1193, 0.9691], ["O", 0.2736, 0.2952, 0.8598], ["O", 0.3923, 0.0015, 0.7182], ["O", 0.824, 0.6936, 0.0424], ["Ti", 0.9984, 0.9185, 0.5162], ["Ca", 0.4729, 0.3937, 0.8739], ["Ti", 0.4216, 0.7074, 0.4756], ["O", 0.2248, 0.0736, 0.8711], ["Ca", 0.8051, 0.9221, 0.7651], ["Ti", 0.9697, 0.7889, 0.0228], ["O", 0.4727, 0.1577, 0.8947], ["Ca", 0.4841, 0.8916, 0.207], ["Ti", 0.7844, 0.4868, 0.8333], ["Ti", 0.3527, 0.1514, 0.7775], ["O", 0.1502, 0.4929, 0.7448], ["O", 0.2605, 0.2022, 0.0849], ["O", 0.0885, 0.223, 0.2275], ["Ti", 0.1681, 0.572, 0.128], ["O", 0.9498, 0.8568, 0.653], ["O", 0.4947, 0.8434, 0.5529], ["O", 0.4158, 0.1902, 0.2501], ["O", 0.8208, 0.0551, 0.2014], ["Ti", 0.1653, 0.1971, 0.947], ["Ti", 0.6667, 0.683, 0.3497], ["O", 0.22, 0.0441, 0.3187], ["Ti", 0.7682, 0.3825, 0.3611], ["O", 0.7962, 0.3324, 0.808], ["O", 0.8698, 0.1259, 0.7386], ["O", 0.2522, 0.2856, 0.4069], ["Ti", 0.8246, 0.5704, 0.5397], ["Ca", 0.0163, 0.6686, 0.7217], ["O", 0.9132, 0.3341, 0.3321], ["Ca", 0.8965, 0.2272, 0.5523], ["Ti", 0.4241, 0.1747, 0.0747], ["Ti", 0.7289, 0.9826, 0.3411], ["Ti", 0.8815, 0.0259, 0.0476], ["O", 0.6432, 0.7416, 0.8215], ["Ti", 0.1631, 0.3318, 0.6833], ["O", 0.6853, 0.6726, 0.535], ["O", 0.6452, 0.0434, 0.475], ["Ti", 0.2971, 0.5773, 0.6738], ["Ti", 0.5177, 0.9894, 0.5967], ["Ca", 0.2074, 0.8886, 0.7744], ["O", 0.8084, 0.5998, 0.7078], ["Ti", 0.5431, 0.1603, 0.3762], ["O", 0.3548, 0.8218, 0.3697], ["O", 0.6521, 0.84, 0.3196], ["O", 0.5936, 0.837, 0.0434], ["O", 0.935, 0.5176, 0.1793], ["O", 0.1139, 0.411, 0.0628], ["O", 0.5221, 0.3099, 0.0613], ["O", 0.2892, 0.6135, 0.4859], ["O", 0.3211, 0.6198, 0.1221], ["O", 0.2944, 0.4125, 0.5882], ["O", 0.8611, 0.9123, 0.4032], ["O", 0.3465, 0.7996, 0.9084], ["O", 0.4697, 0.2524, 0.6898], ["O", 0.9477, 0.5241, 0.8783], ["O", 0.6987, 0.2374, 0.3588], ["O", 0.4639, 0.6329, 0.6298], ["Ti", 0.6482, 0.7058, 0.9936], ["O", 0.6593, 0.644, 0.1836], ["O", 0.4382, 0.0202, 0.0707], ["Ti", 0.091, 0.4639, 0.9001], ["Ti", 0.9932, 0.3527, 0.1788], ["O", 0.5006, 0.3078, 0.4496], ["O", 0.9994, 0.9269, 0.1116], ["O", 0.8385, 0.9035, 0.96], ["O", 0.5162, 0.6328, 0.3692], ["O", 0.2177, 0.7065, 0.6924], ["O", 0.7875, 0.411, 0.5265], ["O", 0.0844, 0.848, 0.3754], ["O", 0.0718, 0.6993, 0.1336], ["O", 0.2514, 0.1933, 0.6461], ["O", 0.1778, 0.9258, 0.5635], ["O", 0.5968, 0.0592, 0.2539], ["Ca", 0.5045, 0.4965, 0.1707], ["Ti", 0.9002, 0.2078, 0.8683], ["O", 0.9713, 0.619, 0.5262], ["O", 0.7738, 0.1362, 0.9557], ["O", 0.1816, 0.5909, 0.9539], ["O", 0.3659, 0.5501, 0.8205], ["Ti", 0.2271, 0.9117, 0.4157], ["O", 0.1428, 0.5146, 0.2906], ["Ti", 0.6185, 0.6403, 0.694], ["Ca", 0.0024, 0.6585, 0.3303], ["Ti", 0.7885, 0.5437, 0.129], ["Ca", 0.7055, 0.2286, 0.1357], ["O", 0.0473, 0.3351, 0.5904], ["O", 0.723, 0.5031, 0.9821], ["O", 0.8916, 0.3017, 0.0774], ["O", 0.3702, 0.4556, 0.3041], ["Ca", 0.496, 0.937, 0.8946], ["O", 0.6243, 0.9995, 0.7208], ["O", 0.6213, 0.497, 0.7657], ["Ti", 0.2459, 0.1958, 0.2727], ["Ti", 0.3839, 0.265, 0.5464], ["O", 0.5103, 0.6095, 0.9916]]}, "structure_after_r2scan": {"lattice_angstrom": [[11.271, -0.2, -0.087], [-0.2, 12.062, 0.494], [-0.087, 0.494, 10.618]], "sites_fractional": [["Ca", 0.6676, 0.1692, 0.7604], ["O", 0.8163, 0.6183, 0.3274], ["O", 0.7011, 0.4224, 0.2274], ["Ca", 0.0287, 0.0327, 0.2816], ["Ti", 0.2266, 0.4409, 0.4249], ["O", 0.4616, 0.1377, 0.5076], ["O", 0.0729, 0.2934, 0.8374], ["Ti", 0.3347, 0.6448, 0.9627], ["O", 0.0087, 0.0752, 0.4956], ["O", 0.0419, 0.7864, 0.905], ["O", 0.0145, 0.1158, 0.9677], ["O", 0.2905, 0.2756, 0.8552], ["O", 0.3998, 0.0076, 0.7279], ["O", 0.8194, 0.6909, 0.0479], ["Ti", 0.9999, 0.9307, 0.5406], ["Ca", 0.4574, 0.3937, 0.8545], ["Ti", 0.3751, 0.6499, 0.4246], ["O", 0.2401, 0.0671, 0.8812], ["Ca", 0.7653, 0.8754, 0.7607], ["Ti", 0.9645, 0.792, 0.0417], ["O", 0.49, 0.1392, 0.9113], ["Ca", 0.4698, 0.8946, 0.2861], ["Ti", 0.7678, 0.4803, 0.8307], ["Ti", 0.3711, 0.1494, 0.7837], ["O", 0.1669, 0.4769, 0.7425], ["O", 0.2667, 0.1805, 0.0987], ["O", 0.0948, 0.222, 0.2537], ["Ti", 0.1326, 0.5604, 0.1226], ["O", 0.9407, 0.8542, 0.6793], ["O", 0.4028, 0.9015, 0.5007], ["O", 0.421, 0.1908, 0.267], ["O", 0.836, 0.0452, 0.2002], ["Ti", 0.1769, 0.1799, 0.9528], ["Ti", 0.6658, 0.702, 0.3197], ["O", 0.2356, 0.04, 0.3446], ["Ti", 0.7453, 0.3518, 0.3805], ["O", 0.7646, 0.3292, 0.8481], ["O", 0.8761, 0.1888, 0.7183], ["O", 0.292, 0.2994, 0.3959], ["Ti", 0.8248, 0.5787, 0.5157], ["Ca", 0.0003, 0.674, 0.7411], ["O", 0.8974, 0.328, 0.3265], ["Ca", 0.9483, 0.2391, 0.5225], ["Ti", 0.4659, 0.1636, 0.0992], ["Ti", 0.7433, 0.981, 0.3309], ["Ti", 0.8849, 0.0181, 0.0353], ["O", 0.6326, 0.7177, 0.7972], ["Ti", 0.2008, 0.329, 0.6844], ["O", 0.6752, 0.6629, 0.5022], ["O", 0.5939, 0.0135, 0.4011], ["Ti", 0.2792, 0.5944, 0.6781], ["Ti", 0.4939, 0.9997, 0.5865], ["Ca", 0.196, 0.8826, 0.8051], ["O", 0.7895, 0.5987, 0.6926], ["Ti", 0.5693, 0.1708, 0.36], ["O", 0.2767, 0.77, 0.3723], ["O", 0.6867, 0.849, 0.2743], ["O", 0.6026, 0.8232, 0.0118], ["O", 0.9417, 0.4958, 0.1463], ["O", 0.1227, 0.4015, 0.0648], ["O", 0.503, 0.3232, 0.0513], ["O", 0.2227, 0.5798, 0.5027], ["O", 0.2914, 0.5923, 0.1302], ["O", 0.3356, 0.4067, 0.6069], ["O", 0.8421, 0.9325, 0.4461], ["O", 0.3333, 0.7903, 0.9315], ["O", 0.4942, 0.2591, 0.6981], ["O", 0.939, 0.4958, 0.8495], ["O", 0.7274, 0.1995, 0.4211], ["O", 0.4407, 0.6413, 0.5912], ["Ti", 0.6343, 0.6902, 0.9922], ["O", 0.6391, 0.6262, 0.1786], ["O", 0.4437, 0.0119, 0.12], ["Ti", 0.0837, 0.4488, 0.8941], ["Ti", 0.996, 0.3397, 0.1824], ["O", 0.5499, 0.325, 0.4224], ["O", 0.0043, 0.9212, 0.117], ["O", 0.8424, 0.901, 0.9538], ["O", 0.5031, 0.7113, 0.3352], ["O", 0.2033, 0.7113, 0.7036], ["O", 0.7959, 0.4259, 0.5172], ["O", 0.0724, 0.8683, 0.4028], ["O", 0.0589, 0.6897, 0.153], ["O", 0.2794, 0.2037, 0.6367], ["O", 0.1718, 0.9307, 0.5974], ["O", 0.6167, 0.1613, 0.1918], ["Ca", 0.4905, 0.4757, 0.1867], ["Ti", 0.9054, 0.224, 0.8719], ["O", 0.9698, 0.6266, 0.5353], ["O", 0.7858, 0.1248, 0.9438], ["O", 0.1507, 0.5866, 0.9426], ["O", 0.3639, 0.5604, 0.8256], ["Ti", 0.2375, 0.906, 0.4523], ["O", 0.1301, 0.4835, 0.2951], ["Ti", 0.6055, 0.628, 0.6708], ["Ca", 0.0833, 0.684, 0.3694], ["Ti", 0.802, 0.5589, 0.1562], ["Ca", 0.7089, 0.2997, 0.0661], ["O", 0.1119, 0.3547, 0.5432], ["O", 0.7247, 0.509, 0.9862], ["O", 0.9123, 0.2889, 0.0593], ["O", 0.3751, 0.5125, 0.3621], ["Ca", 0.4644, 0.9396, 0.9388], ["O", 0.6309, 0.9958, 0.6803], ["O", 0.6059, 0.4908, 0.7484], ["Ti", 0.254, 0.1873, 0.2839], ["Ti", 0.4243, 0.2896, 0.5385], ["O", 0.4921, 0.607, 0.0056]]}, "run_times": ["r²SCAN and HSE06 on the channel's crystal in our DFT code (8 atoms): 120 s on 16 vCPUs (Intel Xeon).", "melt and quench of the insulator on the channel with PET-MAD, 10 runs (223 atoms): 451 to 1,627 s each on 16 vCPUs (AMD EPYC, Intel Xeon).", "r²SCAN relaxation of the stack in our DFT code, 10 runs (223 atoms): 188 to 380 s each on 16 vCPUs (AMD EPYC, Intel Xeon).", "melt, quench and vibrations of the glass with PET-MAD, on its energy's gradient, 6 runs (108 atoms): 2,943 to 4,393 s each on 4 vCPUs (AMD EPYC).", "r²SCAN relaxation of the glass in our DFT code, 6 runs (108 atoms): 282 to 635 s each on 16 vCPUs (AMD EPYC, Intel Xeon).", "levels of the glass in our DFT code, once with HSE06 and twice with dielectric-dependent PBE0, 6 runs (108 atoms): 294 to 841 s each on 16 vCPUs (AMD EPYC, Intel Xeon)."]}